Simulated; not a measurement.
{"formula": "KV2IO8", "space_group": "C2/m", "property": "relaxed structure and formation energy", "method": {"name": "r²SCAN", "program": "dft", "known_error": "On oxides and halides in our tests, it missed measured formation enthalpies by 0.07 eV per atom and volumes by 1% on average. Its competing phases and elements may have used any of our builds. Put on one zero, their energies agreed within 0.13 meV per atom in nine of ten, but about one magnetic run in fifty ended in another state."}, "notes": ["A learned potential took the relaxation's first steps, and DFT finished it. No distortion of lower symmetry was looked for, except any that an order of spins or orbitals brings, so the crystal may be unstable against one.", "The values with spin–orbit coupling rest on a further run, with no atom moved. All the others leave it out.", "The hull is built from a list of measured and predicted phases of these elements, in the same method. Most of those were relaxed by a learned potential and then loosely by DFT, which in a few left the potential's cell as it was.", "In our tests the cohesive energies of 22 transition metals missed by 0.4 eV per atom on average, and a compound carries its elements' errors in proportion.", "A label such as O1 counts that element's sites, in the structure's order.", "The formation energy is relative to bcc K, bcc V, solid I₂ and O₂ molecules.", "Our list of phases has no other structure of this formula, so none was compared.", "The gap in r²SCAN is typically 20 to 30% too narrow, by our tests."], "structure": {"cell": {"a": 8.817, "b": 5.753, "c": 7.861, "beta": 93.41}, "sites": [["K", "2a", 0, 0, 0], ["V", "4i", 0.3732, 0, 0.7087], ["I", "2c", 0, 0, 0.5], ["O", "4i", 0.2319, 0, 0.545], ["O", "4i", 0.3039, 0, 0.8934], ["O", "8j", 0.0161, 0.2459, 0.3101]], "relaxed_in": "r²SCAN", "before_relaxation": {"source": "a calculated one from the Alexandria database", "space_group": "C2/m", "cell": {"a": 9.088, "b": 5.819, "c": 8.024, "beta": 92.15}, "sites": [["K", "2a", 0, 0, 0], ["V", "4i", 0.366, 0, 0.7072], ["I", "2c", 0, 0, 0.5], ["O", "4i", 0.2253, 0, 0.5492], ["O", "4i", 0.2991, 0, 0.8946], ["O", "8j", 0.0238, 0.2447, 0.3131]]}}, "values": {"formation_energy_eV_per_atom": -1.793, "energy_above_hull_meV_per_atom": 78, "cohesive_energy_eV_per_atom": 4.64, "band_gap_eV": 1.79, "gap_is_direct": false, "least_direct_gap_eV": 2.21, "density_g_per_cm3": 3.3, "volume_Å3_per_atom": 16.58, "magnetic_order": "none", "formation_energy_with_spin_orbit_eV_per_atom": -1.785, "band_gap_with_spin_orbit_eV": 1.73, "least_direct_gap_with_spin_orbit_eV": 2.14, "dimensions_of_bonding": 3, "is_polar": false, "nearest_neighbours_Å": {"V–O": 1.61, "I–O": 2.05, "K–O": 2.82}, "neighbours": {"K": "10 O (4 at 2.82, 2 at 2.86 and 4 at 3.43 Å)", "V": "4 O (1 at 1.61, 1 at 1.74 and 2 at 1.77 Å) [VO₄ tetrahedron]", "I": "6 O (2 at 2.05 and 4 at 2.07 Å) [IO₆ octahedron, angles 86 to 94°]", "O1": "1 V at 1.74 Å and 1 I at 2.05 Å (V–O–I 142°)", "O2": "1 V at 1.61 Å and 3 K (1 at 2.86 and 2 at 3.43 Å)", "O3": "1 V at 1.77 Å, 1 I at 2.07 Å (V–O–I 133°) and 1 K at 2.82 Å"}, "shortest_distances_of_other_pairs_Å": {"K–V": 3.8}, "lowest_mixture_of_other_formulas": [{"formula": "KV3O8", "space_group": "P2_1/m", "share_of_atoms": 0.5, "formation_energy_eV_per_atom": -2.523, "structure_is_from": "the Materials Project"}, {"formula": "KVO2(IO3)2", "space_group": "P2_1/c", "share_of_atoms": 0.5, "formation_energy_eV_per_atom": -1.218, "structure_is_from": "the Materials Project"}], "energy_above_that_mixture_meV_per_atom": 78}, "notes_on_the_results": {"notes": ["Through its 4 O, V shares corners with 3 I. Through its 6 O, I shares corners with 6 V. That count leaves out K.", "No moments survive from a start with parallel spins.", "The band gap is indirect, from Γ to the zone-boundary point k = (1, 0, 0). The least direct gap lies at the zone-boundary point k = (1, 0, −0.5). Here k is in the reciprocal axes of the conventional cell."]}, "run_times": {"relaxation_and_ground_state": ["The learned potential PET-OMat, first guess at the structure, which DFT may not use (12 atoms): 7 s on 4 vCPUs (AMD EPYC).", "r²SCAN single point, 3 runs (12 atoms): from 7 s (36 k-points) to 19 s (196 k-points) on 4 vCPUs (Intel Xeon), summing to 38 s.", "r²SCAN relaxation (12 atoms, 48 k-points, 6 steps): 16 s on 4 vCPUs (Intel Xeon).", "r²SCAN single point with band energies (12 atoms, 48 k-points, bands at 104 k-points): 7 s on 16 vCPUs (Intel Xeon).", "r²SCAN single point with band energies, 3 runs (12 atoms, 48 k-points): from 10 s (bands at 10 k-points) to 12 s (bands at 27 k-points) on 4 vCPUs (Intel Xeon), summing to 33 s.", "r²SCAN+SOC single point with band energies (12 atoms, 36 k-points, bands at 11 k-points): 8 s on 16 vCPUs (Intel Xeon).", "Together these used 10 vCPU-minutes."]}}